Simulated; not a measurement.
{"formula": "CaNH", "space_group": "Pnma", "property": "band gap", "method": {"name": "HSE06, without phonons or spin–orbit coupling, but for the values that name the coupling", "program": "dft", "known_error": "In our tests on 150 semiconductors to which it gave 1 to 4 eV, HSE06 missed the measured gap by 0.3 eV on average, and was up to about 1 eV too narrow in ionic ones."}, "structure": {"cell": {"a": 5.058, "b": 4.823, "c": 6.039}, "sites": [["Ca", "4c", 0.2474, 0.25, 0.0661], ["N", "4c", 0.2488, 0.25, 0.4462], ["H", "4c", 0.2333, 0.25, 0.617]], "relaxed_in": "r²SCAN", "starting_structure": "a calculated one from the Alexandria database"}, "values": {"band_gap_eV": 2.67, "gap_type": "direct", "valence_top_at": "Γ", "conduction_bottom_at": "Γ", "least_direct_gap_eV": 2.67, "band_gap_with_spin_orbit_eV": 2.67}, "ground_state": {"method": "r²SCAN", "program": "dft", "energy_above_hull_meV_per_atom": 0, "band_gap_eV": 1.95, "magnetic_order": "none"}, "notes_on_the_results": {"notes": ["Spin–orbit coupling doesn't change the gap in r²SCAN on this structure, and so is taken not to change HSE06's."]}, "run_times": {"this_property": ["HSE06 single point (12 atoms, 64 k-points): 9 s on 16 vCPUs (Intel Xeon).", "r²SCAN+SOC single point with band energies (12 atoms, 72 k-points, with a search for the band edges over many further k-points): 9 s on 16 vCPUs (Intel Xeon).", "Together these used 4.8 vCPU-minutes.", "Of these, the runs added for a study of the band edges with spin–orbit coupling (methods run: r²SCAN+SOC) used 2.4 vCPU-minutes.", "A calculation may also rest on runs that weren't added for it."]}}